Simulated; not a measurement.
{"formula": "SrTiO3", "space_group": "P4mm", "property": "point defect", "of": {"defect": "Sr vacancy"}, "method": {"name": "HSE06 supercell at one k-point, with the atoms held where r²SCAN left them after a search in PBEsol, and corrected for its size", "program": "VASP 6.6.1, with our DFT code for the band gap and the permittivities, and pydefect 0.10.1 for the correction", "known_error": "This sort of defect wasn't checked systematically, but donors' levels deeper than 0.1 eV were 0.3 eV from measured ones on average, and anion vacancies' 0.5 eV."}, "notes": ["Charges from +2 to −2 were calculated, in a supercell of 60 atoms whose images lie 9.6 Å apart. There, at one mean-value k-point, away from Γ, VASP relaxed 32 defect structures with PBEsol, and then, with r²SCAN, the best at each charge that the defect held. A relaxation stops, often at its first step in the second functional, once it is predicted to gain under 4 meV more in the first or 8 meV in the second, and that gain is counted. One that runs out of steps may have up to 50 meV left. The size correction (after Kumagai and Oba) uses a static permittivity taken as 109 to over 200 by axis. In our DFT code's perturbation theory with r²SCAN a polar vibration is imaginary, at 51i cm⁻¹, so the crystal has no static permittivity of its own, and that vibration is taken as real and very soft.", "At a charge of 0 or above, the vacancy's holes can bond the anions around it in many ways. So further starting structures brought those anions together, or moved one towards the empty site. The most promising new structures, if any, were also relaxed in r²SCAN, and count where it finds them clearly lower. A still lower one isn't ruled out.", "Only the nearest neighbours are listed, so longer bonds may be left out.", "In such a compound of Ti, HSE06's gap may be too wide as well as too narrow, and the levels' depths err with it.", "The remaining notes are on the crystal's structure and ground state.", "The gap in r²SCAN is typically 20 to 30% too narrow, by our tests."], "caution": "Some of these results are doubtful; see the notes after them.", "values": {"host_band_gap_eV": 3.36, "stable_charges": null, "transition_levels": [{"charges": "+2/-2", "above_valence_band_eV": null, "below_conduction_band_eV": null}]}, "structure": {"cell": {"a": 3.904, "c": 3.922}, "sites": [["Sr", "1a", 0, 0, 0], ["Ti", "1b", 0.5, 0.5, 0.4965], ["O", "1b", 0.5, 0.5, 0.0161], ["O", "2c", 0.5, 0, 0.516]], "relaxed_in": "r²SCAN", "starting_structure": "a calculated one from the Open Quantum Materials Database"}, "ground_state": {"method": "r²SCAN", "program": "our DFT code", "energy_above_hull_meV_per_atom": 0, "magnetic_order": "none"}, "notes_on_the_results": {"notes": ["By its imaginary polar vibration the perfect crystal would distort at 0 K, and these numbers are for the undistorted form.", "VASP then ran HSE06 on five of the defect's structures and on the perfect cell, with the atoms held. Those are the states that were stable in r²SCAN or might become so, and the hybrid hasn't tested any other charge. The valence-band top is the perfect cell's highest level, moved by r²SCAN's step from its k-point to the true top, and the gap of 3.4 eV is HSE06's by our DFT code.", "The study in r²SCAN has these doubts. The closed shell at a charge of 0 came out unstable beside a stable open one, from whose structure it wasn't started. So a lower form or spin of it may have been missed, and its energy and levels aren't settled. The hybrid ran only on its structures, so a level beside a charge of 0 isn't settled here either.", "As the Fermi level rises through the gap, the defect's charge seems to go from +2 to −2. (+2/−2) isn't settled, and came out 0.53 eV above the valence-band top and 2.82 eV below the conduction-band bottom. It takes more than one electron at once (negative U), and there the charge +1 lies 0.01 eV higher, 0 lies 0.10 eV higher and −1 lies 0.32 eV higher.", "Counting from the valence-band top, the study from r²SCAN's energies, in the same gap, has (+2/+1) at 0.39 eV; (+1/−2) at 0.43 eV. Not all of that study's levels are settled.", "At a charge of −2, its 12 nearest O (at first 2.72 to 2.81 Å away) move about 0.1 Å outwards. At a charge of +2, one O atom nearby moves 1.9 Å towards the site, and then has 2 O at 1.48 Å.", "At a charge of +1, HSE06 leaves a force of 1.4 eV/Å, net of any in the perfect cell, on an atom of a localised state that misses being stable by 0.01 eV, so that state might gain up to some tenths of an eV by relaxing."]}, "run_times": {"this_property": ["Our DFT code, r²SCAN single point, 2 runs (5 atoms): 5 s (128 k-points) and 13 s (588 k-points) on 4 vCPUs.", "Our DFT code, HSE06 single point with band energies (5 atoms, 128 k-points, bands at 2 k-points): 11 s on 16 vCPUs (AMD EPYC).", "Our DFT code, r²SCAN single point with band energies (5 atoms, 384 k-points, bands at 4 k-points): 6 s on 4 vCPUs (AMD EPYC).", "Our DFT code, r²SCAN DFPT Γ-point phonons, permittivity and Born charges with their ground state (5 atoms, 250 k-points, further k-points of its own for the field's response): 21 s on 4 vCPUs (AMD EPYC).", "pydefect, finite-size charge corrections, 41 runs: 2 to 7 s each on 4 vCPUs (AMD EPYC), summing to 2.0 min.", "Its runs, timed or not, include those on the perfect crystal, and the semilocal search for the defect's structures."]}}